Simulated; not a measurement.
{"formula": "CaCu2Ge2", "space_group": "I4/mmm", "property": "surface energy and work function", "of": {"face": "(1 0 1)", "termination": "half a plane of Ca, with Cu at 0.95 Å beneath it as cut"}, "method": {"name": "r²SCAN on a slab", "program": "dft", "known_error": "In our r²SCAN tests, work functions were 0.2 eV too low on average and up to 0.7 (37 faces of 16 crystals), and five elements' mean surface energies within 21% of measurement; compounds' are untested."}, "notes": ["The surface stress is rough: in our test on one face of a metal, it went from 0.8 to 1.9 N/m with the mesh and the thickness.", "The cut leaves half of one plane on each side, and a face that ends in a whole plane can have very different values.", "The cut breaks 17.7 Ca–Cu (3.27 Å), 17.7 Ca–Ge (3.16 Å), 8.9 Cu–Cu (2.91 Å) and 8.9 Cu–Ge (2.43 Å) bonds per nm², for the two new faces together.", "The slab is bare and stoichiometric. A learned potential (PET-OMat) chose its cut and starting positions, from which r²SCAN relaxed it. A reconstruction may have been missed, and no other thickness was tried."], "structure": {"cell": {"a": 4.114, "c": 10.178}, "sites": [["Ca", "2a", 0, 0, 0], ["Cu", "4d", 0, 0.5, 0.25], ["Ge", "4e", 0, 0, 0.3779]], "relaxed_in": "r²SCAN", "starting_structure": "a calculated one from the Materials Project", "slab": {"atoms": 40, "thickness_A": 15.3, "surface_cell": {"a": 4.11, "b": 10.98, "gamma": 90.0}}}, "values": {"surface_energy_J_per_m2": 1.13, "work_function_eV": 3.3, "tensile_surface_stress_averaged_over_directions_N_per_m": 0.6, "outer_atoms_move_out_from_slab_middle_A": {"Ca": -0.32}}, "ground_state": {"method": "r²SCAN", "program": "dft", "energy_above_hull_meV_per_atom": 0, "magnetic_order": "none"}, "notes_on_the_results": {"notes": ["Another cut of this face gives 1.18 J/m², as the mean of its two sides."]}, "run_times": {"this_property": ["The learned potential PET-OMat, first guess at the structure, which DFT may not use (5 atoms): 8 s on 4 vCPUs (AMD EPYC).", "The learned potential PET-OMat, screening and relaxations of candidate slabs, 3 runs (at most 112 atoms): from 45 s (1 face) to 2.6 min (13 faces) on 16 vCPUs, summing to 4.3 min.", "r²SCAN relaxation in a fixed cell, 5 runs (cell with vacuum): from 38 s to 63 s (both of those: 30 atoms, 45 k-points, 4 steps) on 16 vCPUs (AMD EPYC), summing to 4.5 min.", "r²SCAN single point, 8 runs: from 24 s (10 atoms, 1,190 k-points) to 1.8 min (30 atoms, 98 k-points, cell with vacuum) on 16 vCPUs (AMD EPYC), summing to 8.2 min.", "r²SCAN single point, 2 runs (5 atoms): 45 s (3,332 k-points) and 60 s (2,450 k-points) on 4 vCPUs (AMD EPYC).", "Together these used 4.6 vCPU-hours.", "These runs were for 5 cuts of its faces together."]}}